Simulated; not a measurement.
{"formula": "Zn2PN3", "space_group": "Cmc2_1", "property": "relaxed structure and ground state", "method": {"name": "PBE0", "program": "dft", "in_general": "The crystal is relaxed with density functional theory in a plane-wave PAW code, using PBE0, a hybrid functional with a quarter of exact exchange, with spin. DFT starts from a learned potential's guess (PET-MAD or PET-OMat) where that lies near the starting structure, and from the starting structure too where the guess goes far. A few collinear magnetic orders are tried wherever a moment survives, and the relaxation keeps the starting symmetry unless such an order lowers it. All this is at 0 K, for perfectly ordered crystals, without zero-point energy, spin–orbit coupling, a Hubbard U or long-range dispersion forces. Here r²SCAN relaxes each crystal first and searches its magnetic orders. PBE0 then relaxes it again on a coarser k-mesh, and its energy is corrected to the usual mesh by the change that r²SCAN shows between the two. In HSE06, where we tested it, that leaves an error of about 2 meV per atom in an insulator, and up to 20 in a metal. Where both functionals give a crystal no moments and a gap of over 0.15 eV, and r²SCAN shows that the coarser mesh displaces its structure, that is corrected in the same way.", "caveats": ["Here k is in the reciprocal axes of the conventional cell. PBE0 is meant for wide gaps. In our tests, those that it put under 5 eV were 0.5 eV too wide on average, though ZnO's and AgCl's were a little too narrow."]}, "values": {"volume_Å3_per_atom": 10.47, "density_g_per_cm3": 5.39, "formation_energy_eV_per_atom": -0.479, "band_gap_eV": 4.89, "least_direct_gap_eV": 5.71, "magnetic_order": "none"}, "structure": {"cell": {"a": 9.351, "b": 5.458, "c": 4.923}, "sites": [["Zn", "8b", 0.1649, 0.1594, 0], ["P", "4a", 0, 0.3405, 0.4877], ["N", "4a", 0, 0.3825, 0.8334], ["N", "8b", 0.1439, 0.1965, 0.4057]], "relaxed_in": "PBE0", "starting_structure": "a calculated one from the Materials Project", "before_relaxation": {"space_group": "Cmc2_1", "cell": {"a": 9.332, "b": 5.45, "c": 4.93}, "sites": [["Zn", "8b", 0.1648, 0.1592, 0], ["P", "4a", 0, 0.3404, 0.4871], ["N", "4a", 0, 0.3821, 0.8326], ["N", "8b", 0.1441, 0.1962, 0.4048]]}}, "notes_on_the_results": {"notes": ["Relaxed Zn₂PN₃: space group Cmc2_1, 12 atoms in the primitive cell, 10.47 Å³ per atom, 5.39 g/cm³", "Neighbours: Zn has 4 N (2 at 2.01, 1 at 2.02 and 1 at 2.13 Å) [ZnN₄ tetrahedron, angles 105 to 114°]. P has 4 N (2 at 1.61, 1 at 1.69 and 1 at 1.72 Å). N1 has 2 P at 1.69 and 1.72 Å (124° apart) and 2 Zn at 2.13 Å. N2 has 1 P at 1.61 Å and 3 Zn (2 at 2.01 and 1 at 2.02 Å). The shortest Zn–Zn distance is 3.01 Å.", "Formation energy: −0.479 eV per atom, from hcp Zn (space group P6_3/mmc), black P (space group Cmce; measured enthalpies usually start from red P or else from white P, which lies higher) and N₂ molecules.", "Magnetism: no moments.", "r²SCAN had relaxed the crystal to 10.44 Å³ per atom.", "Band gap (PBE0): 4.89 eV, indirect, from a point near k = (0, 0.67, 0) to Γ. The least direct gap is 5.71 eV, at Γ. On this structure r²SCAN's gap is 3.11 eV, and its least direct gap is 3.86 eV. Here k is in the reciprocal axes of the conventional cell. PBE0 is meant for wide gaps. In our tests, those that it put under 5 eV were 0.5 eV too wide on average, though ZnO's and AgCl's were a little too narrow."]}, "run_times": {"this_calculation": ["r²SCAN single point, 4 runs (12 atoms): from 7 s (36 k-points) to 18 s (300 k-points) on 4 vCPUs, summing to 49 s.", "r²SCAN relaxation (12 atoms, 72 k-points, 6 steps): 11 s on 4 vCPUs (AMD EPYC).", "PBE0 relaxation (12 atoms, 36 k-points, 5 steps): 20 s on 16 vCPUs (AMD EPYC).", "r²SCAN single point with band energies, 3 runs (12 atoms, 72 k-points): from 12 s (bands at 23 k-points) to 19 s (bands at 101 k-points) on 4 vCPUs, summing to 45 s.", "PBE0 single point with band energies (12 atoms, 48 k-points, bands at 1 k-point): 15 s on 16 vCPUs (AMD EPYC).", "Together these used 16 vCPU-minutes."]}}